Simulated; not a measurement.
{"formula": "LiScGeO4", "space_group": "Pnma", "property": "elastic stiffness", "method": {"name": "r²SCAN, from the stresses under strains of about 1% with the atoms relaxed, at 0 K", "program": "dft", "known_error": "In our tests of r²SCAN on semiconductors and insulators without moments, the bulk modulus was typically 6% from the measured one (167 crystals), and the shear modulus 4%, mostly too high (57)."}, "notes": ["The constants are the independent ones, in Voigt's notation, with x along a and y in the plane of a and b.", "The first three moduli are a polycrystal's, as Hill's means of Reuss's and Voigt's bounds, and they give the sound speeds and the Debye temperature. The hydrostatic bulk modulus is a single crystal's, in the limit of zero pressure. The minimum conductivity is Cahill's estimate of what vibrations alone would carry in the same solid fully disordered, at high temperature, and isn't the crystal's.", "An elastically stable crystal can still have unstable vibrations.", "The remaining notes are on the crystal's structure and ground state.", "The gap in r²SCAN is typically 20 to 30% too narrow, by our tests."], "structure": {"cell": {"a": 10.653, "b": 5.992, "c": 4.963}, "sites": [["Li", "4a", 0, 0, 0], ["Sc", "4c", 0.2285, 0.25, 0.4966], ["Ge", "4c", 0.4105, 0.25, 0.052], ["O", "4c", 0.0585, 0.25, 0.2982], ["O", "4c", 0.4037, 0.25, 0.7047], ["O", "8d", 0.1723, 0.5296, 0.7155]], "relaxed_in": "r²SCAN", "starting_structure": "a calculated one from the Materials Project"}, "values": {"bulk_modulus_GPa": 104, "shear_modulus_GPa": 62.7, "young_modulus_GPa": 157, "poisson_ratio": 0.25, "elastically_stable": true, "elastic_constants_GPa": {"C11": 191, "C12": 59.1, "C13": 57.4, "C22": 201, "C23": 52.5, "C33": 209, "C44": 52.1, "C55": 59.3, "C66": 60.6}, "density_g_per_cm3": 3.95, "hydrostatic_bulk_modulus_GPa": 104, "bulk_modulus_bounds_GPa": [104, 104], "shear_modulus_bounds_GPa": [62.1, 63.2], "universal_anisotropy_index": 0.09, "bulk_over_shear_modulus": 1.66, "young_moduli_along_x_y_z_GPa": [165, 177, 185], "linear_compressibilities_along_x_y_z_per_TPa": [3.32, 3.19, 3.08], "longitudinal_sound_speed_km_per_s": 6.89, "transverse_sound_speed_km_per_s": 3.98, "mean_sound_speed_km_per_s": 4.42, "debye_temperature_K": 586, "minimum_lattice_thermal_conductivity_W_per_m_K": 1.6}, "ground_state": {"method": "r²SCAN", "program": "dft", "energy_above_hull_meV_per_atom": 5, "magnetic_order": "none"}, "run_times": {"this_property": ["r²SCAN relaxation in a fixed cell for the elastic constants, 2 runs (28 atoms, 72 k-points): 15 s (6 steps) and 22 s (5 steps) on 16 vCPUs (AMD EPYC).", "r²SCAN relaxation in a fixed cell for the elastic constants, 5 runs (28 atoms, 72 k-points): from 18 s (1 step) to 2.4 min (5 steps) on 4 vCPUs, summing to 7.9 min.", "Together these used 42 vCPU-minutes."]}}